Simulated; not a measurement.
{"formula": "LiPbBrF2", "space_group": "Cmcm", "property": "refractive index and optical absorption", "method": {"name": "r²SCAN with spin–orbit coupling, by independent particles, with the shift that would give HSE06's gap without the coupling, and without excitons, local fields or phonons", "program": "dft", "known_error": "In our tests it missed 15 measured gaps of compounds of Tl, Pb or Bi by 0.4 eV on average, mostly too low, and eight refractive indices were 4% too high."}, "notes": ["Each transition is smeared by 0.1 eV, which limits how well an onset is placed.", "In our tests on five halides of Tl or Pb, HSE06's gap with the coupling was 0.4 to 1.0 eV narrower than the measured one.", "The remaining notes are on the crystal's structure and ground state.", "Without spin–orbit coupling, the gap in r²SCAN of a halide of Tl or Pb is typically about 10% too narrow.", "With spin–orbit coupling a gap in r²SCAN is usually too narrow, so it needn't be nearer the real one than the gap without."], "structure": {"cell": {"a": 5.602, "b": 12.415, "c": 5.464}, "sites": [["Li", "4c", 0, 0.023, 0.25], ["Pb", "4c", 0, 0.3822, 0.25], ["Br", "4c", 0, 0.7554, 0.25], ["F", "8e", 0.2387, 0, 0]], "relaxed_in": "r²SCAN", "starting_structure": "a calculated one from the Open Quantum Materials Database"}, "values": {"refractive_index_at_long_wavelengths": 1.94, "electronic_permittivity": 3.78, "refractive_index_at_589_nm": 2.01, "refractive_index_at_589_nm_by_polarisation": {"along a": 2.06, "along b": 1.93, "along c": 2.04}, "birefringence_at_long_wavelengths": 0.099, "birefringence_at_589_nm": 0.121, "abbe_number": 20, "onset_of_direct_absorption_at_1_per_μm_eV": 4.52, "onset_above_band_gap_eV": 0.29, "onset_of_direct_absorption_at_10_per_μm_eV": 4.61, "direct_absorption_at_589_nm_per_μm": 0, "efficiency_of_an_ideal_solar_cell_0.5_μm_thick_by_direct_absorption_percent": 0.0}, "ground_state": {"method": "r²SCAN", "program": "dft", "energy_above_hull_meV_per_atom": 57, "magnetic_order": "none"}, "notes_on_the_results": {"notes": ["Every transition is moved up by 0.59 eV, which without the coupling would make the least direct gap 5.17 eV, as in HSE06. The coupling narrows r²SCAN's least direct gap by 0.65 eV, to 3.93 eV, which the shift makes 4.52 eV. It narrows r²SCAN's band gap by 0.60 eV, and the same change turns the 4.83 eV in HSE06 into 4.23 eV.", "Up to 12 eV, the mean ε₂, smoothed by 0.1 eV, has peaks of 5.5 at 4.9 eV, 5.2 at 5.3 eV, 4.1 at 6.3 eV and 5.7 at 7.4 eV.", "Without the coupling, by the same functional and shift, absorption would reach 1 per μm at 5.23 eV, which is 0.40 eV above its band gap of 4.83 eV; the index at 589 nm would be 1.96; the Abbe number would be 24.4; a film's efficiency would be 0.0%."]}, "run_times": {"this_property": ["r²SCAN single point, 2 runs (10 atoms): 8 s (48 k-points) and 13 s (200 k-points) on 4 vCPUs (Intel Xeon).", "HSE06 single point with band energies (10 atoms, 36 k-points, bands at 6 k-points): 14 s on 16 vCPUs (Intel Xeon).", "r²SCAN+SOC single point with band energies (10 atoms, 48 k-points, with a search for the band edges over many further k-points): 12 s on 16 vCPUs (Intel Xeon).", "r²SCAN+SOC single point with independent-particle optics (10 atoms, 90 k-points, 5,760-point k-mesh for the optics, 152 bands): 12 min on 16 vCPUs (Intel Xeon).", "r²SCAN single point with independent-particle optics (10 atoms, 90 k-points, 5,760-point k-mesh for the optics, 76 bands): 80 s on 16 vCPUs (Intel Xeon).", "r²SCAN single point with independent-particle optics (10 atoms, 96 k-points, 48-point k-mesh for the optics, 76 bands, k·p interpolation between the k-points): 53 s on 4 vCPUs (Intel Xeon).", "Together these used 3.8 vCPU-hours."]}}